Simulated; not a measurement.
{"title": "A matched pair for the selective deposition of HfO₂: HfCl₄, with BuSH as the inhibitor, on Cu(111) and on AlN", "precursor": "HfCl₄ [hafnium tetrachloride]", "inhibitor": "BuSH [butanethiol]", "co-reactant": "H₂O [water]", "series": ["Selective deposition: HfCl₄ [hafnium tetrachloride], after each inhibitor, on two surfaces. The first is bare Cu(111), and the second is AlN(0001), with NH₂ on three in four of the top Al atoms and NH₃ on the rest", "Selective deposition: HfCl₄ [hafnium tetrachloride], after BuSH [butanethiol], on two surfaces. The first is bare Cu(111), and the second is each member in turn"], "method": "Plane-wave PAW DFT, on periodic slabs. Learned potentials quenched any glass and proposed the poses and paths, and r²SCAN+rVV10 refined the lowest, so it gives the structures, bond lengths and charges. The other functionals' energies are single points on those structures, with hybrids only where the slab has a gap. A lower pose or path may exist, and only a few sorts of first reaction were searched. On a layer those were up to three sorts at what is left of the surface, and one attack on the inhibitor.", "known_errors": "Such calculations failed our test of whether they predict a measured selectivity. A kinetic rule, which we fixed beforehand, turned their energies into a call of growth on one surface, on the other, or with no selectivity. It was right for 22 of 50 published cases (44%), where always saying “no selectivity” is right for 25. Of the 25 selective cases it got 6 and had 3 backwards, and it called 9 of the other 25 selective. Where all the functionals agreed it was right for 19 of 38. On 24 further cases it got 11, as does that same guess. This tests the slabs, the energies and that rule together, and says nothing of any one energy's accuracy. The simpler comparisons of rates that are given here weren't tested themselves, and neither they nor the methods' agreement should be read as a forecast of whether or where a film grows. Each surface is one small, ideal patch, which is taken to stay as it is. A rate is that of the most reactive site that was found, however scarce, so a face with few such sites can seem as reactive as one with many. Steps, grain boundaries, dirt, later reactions, the precursor's decomposition in the gas and the growth of nuclei are left out, so a ratio of first steps' rates isn't a film's selectivity. This method's transition states missed our check against measurements: r²SCAN+rVV10 put 18 of 19, mostly of small molecules on silicon and metals, lower against the gas than experiments do, and was off by 0.38 eV on average (76% of their mean size, or 3.7 decades in a rate at 250 °C), and rev-vdW-DF2 by 0.30 eV (59%). A second check judged r²SCAN+rVV10's mean errors by pass marks that we fixed beforehand. Its measurements are mostly of small molecules, and its desorptions mostly of weakly bound ones, near 200 K. The 55 free-energy barriers to desorption from metals were 22% off, mostly too high, which passes, but is no better than guessing one value for all (rev-vdW-DF2 was 30% off, mostly too low, and misses). Without Au and Ag r²SCAN+rVV10's error is 32%, which would miss. The 31 on bare oxides and graphite were 18% off, which passes (rev-vdW-DF2 was 29% off, and misses). The 20 prefactors of desorption were 1.5 decades off, mostly too high, which only just passes, but is no better than guessing one value for all. The 16 free-energy barriers to a first reaction on metals were 26% off, mostly too low, which misses (rev-vdW-DF2 was 26% off, mostly too low, and misses). The 14 free-energy barriers to a layer's decomposition on metals were 51% off, mostly too high, which misses, and is no better than guessing one value for all (rev-vdW-DF2 was 50% off, and misses). The worst was four times too high, in a perfect layer that left its fragments no free site, and 3 more layers gave no value. The 10 chances that a precursor reacts at a collision were 4.2 decades off, too high in 8, which misses, and is no better than guessing one value for all (rev-vdW-DF2 was 4.0 decades off, too high in 8, and misses). About half of those references are our estimates from the dose that saturates a face, whereas the calculation is for its best site. The 12 chances that H₂ or CH₄ reacts at a collision with a metal were 1.6 decades off, too high in 12, which passes (rev-vdW-DF2 was 1.0 decades off, too high in 10, and passes). The 43 full layers' densities were 27% off, which misses. On metals the outcome was right for 42 of 43 molecules that react on heating, and 18 of 27 that leave whole, which misses. Another 5 of its slowest cases hadn't ended. No rate was checked for a precursor of Mo, Ru or Hf, on a native oxide, or for any precursor on a layer.", "definitions": "Energies are electronic ones, in eV, with no zero-point term. A binding energy, a top and a reaction energy count from the surface and the molecule apart, and are negative where they lie lower. A reaction's top is its highest saddle, or what stands in for one, and its products may lie higher still. Its barrier is that top above the whole molecule's bound state, as it's given. No barrier was searched between that state and the gas or a path's start, so the desorption barrier is taken as the binding's size. A reaction's values are those of the site where its path was followed, and its product may lie lower at another. A table of the fastest reaction's rates takes each method's own fastest at each temperature. But on a layer each reaction's way in from the gas was followed too, and gives the top where it's the harder step. A layer's loss counts from the intact layer, with any co-reactant apart. It's that of one of the better-held molecules, so a weaker one may go sooner, and the last ones later. A method that has no value for it is given r²SCAN+rVV10's in the fates. Those and the uptakes are a freshly dosed layer's, before any co-reactant. A star marks what is bound to the surface, and ·H a molecule or ligand that has taken up a hydrogen.", "rates": {"about": "Rates are by transition-state theory, from each named method's energies on r²SCAN+rVV10's structures, with a value for each temperature. The spread is the range of the methods' logarithms. rev-vdW-DF2 and optB88-vdW are close kin, so their agreement shows little. Gases are ideal, with their translation, rigid rotation, symmetry number and spin. Calculated vibrations are r²SCAN+rVV10's harmonic ones, of the whole molecule and of the surface's light atoms that it engages. A small imaginary one counts as real, and any under 50 cm⁻¹ is raised to that. Vibrations from the clean face are r²SCAN+rVV10's harmonic ones for the same sort of state without the inhibitor, so they leave out any entropy that crowding takes. Estimated vibrations come from a rule of ours, which turns a gas's rigid motions into soft vibrations and is fitted to calculated ones, so their prefactors are only typical ones. On 919 calculated states, most of them outside that fit, it misses the free energy's thermal part by 12% on average (about 13-fold in a rate at 280 °C), and by far more with bulky ligands, so it's shifted to match a like calculated state where there is one. Every site is taken to cover 0.2 nm², to match the calculated one, to ignore its neighbours and to trap each molecule that strikes it while it's empty. Desorption follows from that by detailed balance. “At once” marks a constant over kT/h, about 10¹³ s⁻¹, where this theory fails and no spread is given. A reaction's rate is how fast an unreacted site is converted for good, if that were its only reaction. A product can fall back until its by-product leaves, or until a further step uses it up, which is assumed to take a second. Only the time that a site spends unreacted is counted, so a rate can exceed that step's. A layer's group that leaves as a molecule counts as lost only once it's in the gas. An H atom that splits off an arriving molecule on a metal is assumed not to return. The rate includes the wait for a molecule, so it can't exceed the collisions, and methods that all reach that limit may still differ on the barrier. Tunnelling, other conformers and a weakly bound molecule's free gliding are left out, so the spread isn't the whole error. These are single steps on an ideal face, and not rates of growth.", "celsius": [150, 250, 350], "pressures_Pa": {"inhibitor": 100, "co-reactant": 100}}, "surfaces": {"Cu(111)": {"is": "bare Cu(111)", "work_function_eV": {"r²SCAN+rVV10": 4.93}}, "AlN": {"is": "AlN(0001), with NH₂ on three in four of the top Al atoms and NH₃ on the rest", "note": "The slab is undoped, so the field of the crystal's spontaneous polarisation isn't screened by carriers. Its lowest empty level lies at its back, which narrows its gap and can take an adsorbate's electron.", "slab's_band_edges_from_the_vacuum_eV": {"r²SCAN+rVV10": {"highest_filled": -5.23, "lowest_empty": -2.35}, "HSE06-D3(BJ)": {"highest_filled": -5.87, "lowest_empty": -2.41}}}}, "precursor_on_the_clean_surfaces": {"Cu(111)": {"cell": "0.88 nm², 64 atoms before the gas, 4×4 k-points and 510 eV", "whole_molecule": {"held_by": "4 bonds between its Hf and the face's Cu and 3 bonds between its Cl and the face's Cu", "shortest_distances_Å": {"its Hf to the face's Cu": 2.51, "its Cl to the face's Cu": 2.43}, "its_most_stretched_bond": "Hf–Cl, by 8%", "bader_charge_of_the_bound_molecule_e": -0.3, "binding_energy_eV": {"r²SCAN+rVV10": -1.24, "rev-vdW-DF2": -0.72, "optB88-vdW": -0.78, "spread": "0.52 eV (42%)"}, "vibrations": "calculated", "desorption": {"log10_prefactor_per_second_at_250_C": 16.5, "log10_rate_constant_per_second": {"r²SCAN+rVV10": [3.0, 5.6, 7.4], "rev-vdW-DF2": [9.2, 10.6, 11.6], "optB88-vdW": [8.5, 10.1, 11.1], "spread": [5.0, 4.2]}}}, "fastest_reaction_by_r²SCAN+rVV10_at_250_C": {"equation": "HfCl₄ → HfCl₃* + Cl*", "doubts": ["Some of these results are doubtful; see the notes after them."], "sort": "scission of its Hf–Cl bond", "lengths_at_its_top_Å": {"Hf–Cl, parting": 2.95}, "bader_charge_of_the_gas's_atoms_at_its_end_e": -0.21, "reaction_energy_eV": {"r²SCAN+rVV10": -1.19, "rev-vdW-DF2": -0.71, "optB88-vdW": -0.77, "spread": "0.48 eV (40%)"}, "vibrations": "calculated", "log10_prefactor_per_second_at_250_C": 12.8, "notes_on_the_results": {"doubts": ["By r²SCAN+rVV10 at 250 °C its product mostly falls back, so its rate rests on the assumed further step, and would be higher if that is quicker, as when its parts move apart on the metal or one of them desorbs."]}}}, "AlN": {"cell": "1.00 nm², 144 atoms before the gas, 1×1 k-points and 510 eV", "whole_molecule": {"held_by": "3 bonds between its Hf and the face's N and 9 hydrogen bonds between its Cl and the face's H", "shortest_distances_Å": {"its Hf to the face's N": 2.24, "its Cl to the face's H": 2.11}, "its_most_stretched_bond": "Hf–Cl, by 10%", "bader_charge_of_the_bound_molecule_e": -0.23, "binding_energy_eV": {"r²SCAN+rVV10": -1.7, "rev-vdW-DF2": -1.34, "optB88-vdW": -1.54, "HSE06-D3(BJ)": -1.99, "ωB97M-V": -1.92, "spread": "0.65 eV (38%)"}, "vibrations": "calculated"}, "fastest_reaction_by_r²SCAN+rVV10_at_250_C": {"equation": "N–H* + HfCl₄ → N–HfCl₃* + HCl", "sort": "exchange of its Cl with the face's N–H", "lengths_at_its_top_Å": {"N–H, parting": 1.54, "Hf–Cl, parting": 3.63, "Hf–N, forming": 2.3}, "reaction_energy_with_the_by_product_in_the_gas_eV": {"r²SCAN+rVV10": -0.8, "rev-vdW-DF2": -0.55, "optB88-vdW": -0.7, "HSE06-D3(BJ)": -1.09, "ωB97M-V": -1.03, "spread": "0.54 eV (68%)"}, "desorption_barrier_of_the_by_product_eV": {"r²SCAN+rVV10": 0.44, "rev-vdW-DF2": 0.42, "optB88-vdW": 0.47, "HSE06-D3(BJ)": 0.46, "ωB97M-V": 0.4, "spread": "0.07 eV (16%)"}, "vibrations": "calculated", "log10_prefactor_per_second_at_250_C": 13.4}}}, "inhibitor_on_the_clean_surfaces": {"Cu(111)": {"cell": "0.88 nm², 64 atoms before the gas, 4×4 k-points and 510 eV", "whole_molecule": {"held_by": "1 bond between its S and the face's Cu", "shortest_distances_Å": {"its S to the face's Cu": 2.34}, "bader_charge_of_the_bound_molecule_e": 0.05, "binding_energy_eV": {"r²SCAN+rVV10": -1.14, "rev-vdW-DF2": -0.9, "optB88-vdW": -1.0, "spread": "0.24 eV (21%)"}, "vibrations": "calculated", "desorption": {"log10_prefactor_per_second_at_250_C": 17.3, "log10_rate_constant_per_second": {"r²SCAN+rVV10": [4.6, 7.0, 8.7], "rev-vdW-DF2": [7.4, 9.3, 10.6], "optB88-vdW": [6.3, 8.4, 9.9], "spread": [2.8, 2.3, 1.9]}}}, "fastest_reaction_by_r²SCAN+rVV10_at_250_C": {"equation": "BuSH → SBu* + H*, by S–H scission", "doubts": ["Some of these results are doubtful; see the notes after them."], "sort": "scission of its S–H bond", "lengths_at_its_top_Å": {"S–H, parting": 1.67}, "bader_charge_of_the_gas's_atoms_at_its_end_e": -0.68, "reaction_energy_eV": {"r²SCAN+rVV10": -1.89, "rev-vdW-DF2": -1.42, "optB88-vdW": -1.44, "spread": "0.47 eV (25%)"}, "vibrations": "calculated", "log10_prefactor_per_second_at_250_C": 13.1, "notes_on_the_results": {"doubts": ["Its reaction energy is that of a lower form of the product, to which no way was calculated."]}}, "other_reactions": [{"equation": "BuSH → SH* + C₄H₉*", "doubts": ["Some of these results are doubtful; see the notes after them."], "r²SCAN+rVV10": {"reaction_energy_eV": -1.34}, "notes_on_the_results": {"doubts": ["At 250 °C its product mostly falls back.", "Its reaction energy is that of a lower form of the product, to which no way was calculated."]}}]}, "AlN": {"cell": "1.00 nm², 144 atoms before the gas, 1×1 k-points and 510 eV", "whole_molecule": {"held_by": "1 hydrogen bond between its H and the face's N", "shortest_distances_Å": {"its H to the face's N": 2.36}, "bader_charge_of_the_bound_molecule_e": -0.02, "binding_energy_eV": {"r²SCAN+rVV10": -0.55, "rev-vdW-DF2": -0.48, "optB88-vdW": -0.66, "HSE06-D3(BJ)": -0.57, "ωB97M-V": -0.57, "spread": "0.18 eV (33%)"}, "vibrations": "calculated", "desorption": {"log10_prefactor_per_second_at_250_C": 17.1, "log10_rate_constant_per_second": {"r²SCAN+rVV10": [11.8, 12.8, "at once"], "rev-vdW-DF2": [12.6, "at once", "at once"], "optB88-vdW": [10.5, 11.8, 12.6], "HSE06-D3(BJ)": [11.5, 12.6, "at once"], "ωB97M-V": [11.4, 12.5, "at once"], "spread": [2.1, null, null]}}}, "fastest_reaction_by_r²SCAN+rVV10_at_250_C": {"equation": "NH₂* + BuSH → SBu* + NH₃", "doubts": ["Some of these results are doubtful; see the notes after them."], "sort": "condensation of its S–H with the face's N–H group", "lengths_at_its_top_Å": {"S–H, parting": 2.48, "H–N, forming": 1.02, "Al–S, forming": 5.35}, "reaction_energy_with_the_by_product_in_the_gas_eV": {"r²SCAN+rVV10": 0.23, "rev-vdW-DF2": 0.22, "optB88-vdW": 0.18, "HSE06-D3(BJ)": 0.03, "spread": "0.20 eV (87%)"}, "desorption_barrier_of_the_by_product_eV": {"r²SCAN+rVV10": 0.27, "rev-vdW-DF2": 0.26, "optB88-vdW": 0.32, "HSE06-D3(BJ)": 0.28, "spread": "0.06 eV (22%)"}, "vibrations": "calculated", "log10_prefactor_per_second_at_250_C": 13.0, "notes_on_the_results": {"doubts": ["Its saddle is very loose, or another motion's."]}}}}, "inhibitor_layers": {"Cu(111)": {"form": "a layer of C₄H₉S from BuSH, held by S–Cu bonds (BuSH → C₄H₉S* + ½ H₂)", "molecules_in_the_cell": 9, "molecules_per_nm2": 6.1, "height_Å": 7.9, "bonds_to_the_face": {"S–Cu": {"for_each_molecule": 3.0, "mean_Å": 2.31}}, "share_of_the_face_hidden_from_above": 0.97, "widest_opening_from_above_Å": 0.4, "widest_opening_with_one_missing_Å": 2.2, "energy_of_adding_the_first_eV": {"r²SCAN+rVV10": -1.59, "rev-vdW-DF2": -1.2, "optB88-vdW": -1.23, "spread": "0.39 eV (25%)"}, "loss_by_heat": {"equation": "C₄H₉S* → C₄H₉* + S*", "doubts": ["Some of these results are doubtful; see the notes after them."], "reaction_energy_eV": {"r²SCAN+rVV10": 1.39, "rev-vdW-DF2": 1.29, "optB88-vdW": 1.25, "spread": "0.14 eV (10%)"}, "vibrations": "calculated and estimated", "log10_rate_of_crossing_its_top_per_molecule_per_second": {"r²SCAN+rVV10": [-5.1, -1.6, 0.7], "rev-vdW-DF2": [-3.7, -0.5, 1.7], "optB88-vdW": [-3.4, -0.3, 1.9], "spread": [1.7, 1.3, 1.2]}, "notes_on_the_results": {"doubts": ["By r²SCAN+rVV10 at 250 °C its product mostly falls back, so its rate of crossing is an upper limit on its decomposing by this path.", "In C₄H₉S* → C₄H₉* + S* nothing was followed to the gas. Its products lie where the path ended, which may be far above their lowest places. So the molecule may decompose nearly as fast as it crosses that top."]}}, "loss_by_H₂O": {"equation": "C₄H₉S* + H₂O → BuSH + OH*", "doubts": ["Some of these results are doubtful; see the notes after them."], "reaction_energy_with_the_by_product_in_the_gas_eV": {"r²SCAN+rVV10": 1.75, "rev-vdW-DF2": 1.65, "optB88-vdW": 1.76, "spread": "0.11 eV (6%)"}, "the_same_with_the_product_settled_to_a_lower_form_which_the_rates_do_not_use_eV": {"r²SCAN+rVV10": 1.51, "rev-vdW-DF2": 1.42, "optB88-vdW": 1.52, "spread": "0.10 eV (7%)"}, "vibrations": "calculated", "notes_on_the_results": {"doubts": ["A stretch of its way has no located saddle, and a higher one may lie there.", "This is of H₂O's binding. No bound state of the whole molecule was found."]}}}, "AlN": {"no_layer": "No layer was built, since by r²SCAN+rVV10 the whole molecule leaves within a second even at 100 °C, and no reaction that was found would leave a lasting product within an hour at 1 kPa and up to 400 °C."}}, "precursor_on_a_full_layer": {"Cu(111)": {"note": "These take the layer as given, though r²SCAN+rVV10 doesn't show it to stay at 350 °C.", "cell": "1.48 nm², with 234 atoms in the slab and its layer, 2×2 k-points and a cutoff of 510 eV", "whole_molecule": {"held_by": "no bond or hydrogen bond, going by distances", "shortest_distances_Å": {"its Hf to an inhibitor's H": 2.91}, "height_of_its_Hf_above_the_undisturbed_layer's_highest_heavy_atom_Å": 3.7, "bader_charge_of_the_bound_molecule_e": -0.02, "binding_energy_eV": {"r²SCAN+rVV10": -0.3, "rev-vdW-DF2": -0.29, "optB88-vdW": -0.44, "spread": "0.15 eV (50%)"}, "vibrations": "estimated", "desorption": {"log10_rate_constant_per_second": {"r²SCAN+rVV10": ["at once", "at once", "at once"], "rev-vdW-DF2": ["at once", "at once", "at once"], "optB88-vdW": [12.5, "at once", "at once"]}}}, "fastest_reaction_by_r²SCAN+rVV10_at_250_C": {"equation": "HfCl₄ → HfCl₃* + Cl*", "doubts": ["Its way in between the inhibitors wasn't followed all the way from the gas, and may have a higher point.", "Some of these results are doubtful; see the notes after them."], "sort": "scission of its Hf–Cl bond", "lengths_at_its_top_Å": {"Hf–Cl, parting": 3.44}, "vibrations": "from the clean face and estimated", "log10_prefactor_per_second_at_250_C": 12.7, "notes_on_the_results": {"doubts": ["Its product is a neutral HfC₄H₉SCl₃ with no bond to the face or the layer, which could desorb. That wasn't calculated, so its rate isn't that of anything's staying, and leaves out any escape before that product falls back.", "The search moved inhibitors by up to 2.3 Å across the face, and the energies include that. No barrier to those moves was calculated, so the layer may block more than this shows.", "Other bonds changed too, or an inhibitor was pushed up, and the energies include that."]}}}}, "precursor_on_a_layer_with_one_molecule_missing": {"Cu(111)": {"note": "These take the layer as given, though r²SCAN+rVV10 doesn't show it to stay at 350 °C.", "cell": "1.48 nm², with 220 atoms in the slab and its layer, 2×2 k-points and a cutoff of 510 eV", "not_searched": ["The products of scission of its Hf–Cl bond didn't keep their bonds as DFT relaxed them."], "whole_molecule": {"held_by": "no bond or hydrogen bond, going by distances", "shortest_distances_Å": {"its Hf to an inhibitor's H": 3.04}, "height_of_its_Hf_above_the_undisturbed_layer's_highest_heavy_atom_Å": 1.5, "bader_charge_of_the_bound_molecule_e": 0.01, "binding_energy_eV": {"r²SCAN+rVV10": -0.52, "rev-vdW-DF2": -0.45, "optB88-vdW": -0.69, "spread": "0.24 eV (46%)"}, "vibrations": "estimated", "desorption": {"log10_prefactor_per_second_at_250_C": 16.5, "log10_rate_constant_per_second": {"r²SCAN+rVV10": [11.6, 12.6, "at once"], "rev-vdW-DF2": [12.4, "at once", "at once"], "optB88-vdW": [9.6, 10.9, 11.8], "spread": [2.8, null, null]}}}}}, "comparison": {"about": "These are calculated steps on ideal slabs, and no forecast of whether or where a film grows, even where the methods agree. A rule that we built on such steps called 22 of 50 published cases of selective deposition rightly (44%), where always saying “no selectivity” gets 25. What follows comes from the same states as the rates above. The precursor's uptake is how often an empty site gains it for at least a second. Where the bound molecule stays that long, every collision is assumed to count, less any that a calculated saddle before that state turns back. Otherwise it's the collisions times the chance of its likeliest reaction that leaves its central atom there. It has a range where a product can fall back or carry that atom off, or where the whole molecule, if it ignored its neighbours, would fill most sites but leaves within a second, as the further step that uses that state up takes a second or no time. Where r²SCAN+rVV10 has a by-product leave within that second, its calculated exit is the further step, and gives no range. By our own criterion the inhibitor stays where a lone molecule takes the layer's form within 100 s at 100 Pa, and then can't return to the gas within a second. A form that loses an H to a metal, or an acidic one to a bare metallic nitride's N or a metal's adsorbed O (whose hop to the metal is assumed), stays instead unless it's over 0.2 eV uphill in free energy, with that H adsorbed or gone as H₂ at 0.1 Pa, and always where we lack the H's energy. The layer is then taken to be complete, unless heat removes one of its molecules, or takes one over the top of a scission on a metal (other than a β hydrogen's), within a second, which may only thin it, and the precursor then has no rate. Nor has it where a form that wouldn't last crosses such a top, or loses one of two fragments other than H, sooner than it returns to the gas. Otherwise, where no form stays the surface is taken to be clean, though a few molecules may still break there, and where only another form does, whose layer wasn't calculated, the precursor has no rate. A layer is full by our own cut-off on what a further molecule gains, and a missing molecule's site is as it was before the inhibitor came. Further bonds, cross-links and reactions of a molecule's leftover ligands are left out, and only a few sorts of loss were searched. A form that has given off a by-product is assumed not to return, though on a hydroxylated oxide it might, by taking a neighbouring OH's proton.", "the_inhibitor's_fate": {"Cu(111)": {"r²SCAN+rVV10": ["stays", "stays", "may decompose"], "rev-vdW-DF2": ["stays", "stays", "may decompose"], "optB88-vdW": ["stays", "stays", "thins or decomposes"]}, "AlN": {"r²SCAN+rVV10": ["reacts too slowly to stay", "reacts too slowly to stay", "reacts too slowly to stay"], "rev-vdW-DF2": ["reacts too slowly to stay", "reacts too slowly to stay", "reacts too slowly to stay"], "optB88-vdW": ["reacts too slowly to stay", "reacts too slowly to stay", "reacts too slowly to stay"], "HSE06-D3(BJ)": ["reacts too slowly to stay", "reacts too slowly to stay", "reacts too slowly to stay"]}}, "log10_of_the_precursor's_uptake_on_Cu(111)_over_that_on_AlN": {"without the inhibitor": {"r²SCAN+rVV10": ["-3.0 to 0.0", "-5.5 to 0.0", "-7.0 to 0.2"], "rev-vdW-DF2": ["-8.0 to 0.8", "-8.6 to 1.6", "-8.9 to 2.1"], "optB88-vdW": ["-8.0 to 0.0", "-9.3 to 0.3", "-9.6 to 0.9"], "spread": [5.0, 2.6]}}, "at_250_C": {"the inhibitor": "By r²SCAN+rVV10, on Cu(111) the inhibitor stays, and on AlN it reacts too slowly to stay. On Cu(111) heat breaks up a better-held molecule of the layer in very roughly 10^2 s (C₄H₉S* → C₄H₉* + S*, +1.4 eV), though its fragments lie so high, where its path ended, that they would nearly always rejoin. What that leaves can differ from the calculated gap.", "without the inhibitor": "By r²SCAN+rVV10, on Cu(111) the precursor is taken up by reacting (HfCl₄ → HfCl₃* + Cl*), at about 10^-1 s⁻¹, or at about 10^4 s⁻¹ if that product, which can fall back, is used up at once. On AlN the precursor is taken up by reacting (N–H* + HfCl₄ → N–HfCl₃* + HCl), at about 10^4 s⁻¹. Its calculated uptake is left undecided between the two by all 3 methods."}}}